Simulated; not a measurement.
{"film": "amorphous In–Zn oxide (In:Zn = 1:5)", "defect": "one added H", "method": "Plane-wave PAW DFT in VASP 6.6.1, with the potentials In_d, Ga_d_GW, Zn, O and H, at 450 eV, in a periodic amorphous cell of about 72 metal atoms, made self-consistent at the one k-point (¼, ¼, ¼). Each run begins with a rough one in PBEsol, which in a charged cell gives a BRMIX warning, as it starts from neutral atoms. Every run is a single point at a structure that r²SCAN relaxed in our DFT code, in a cell that a learned potential had quenched. A defect's structure is a minimum from a search about one site. It needn't be the lowest there, nor its charge the stable one. The cell has one defect for about 100 O, and a uniform background cancels any charge. Its O are matched to the perfect film's by the least movement, which also names any vacant site, and a distance from the defect is from the nearest of that site and its H. r²SCAN and LAK are meta-GGAs, and HSE06 is a screened hybrid. A shift is a core electron's binding energy, as XPS sees it, less its element's mean in the perfect cell. An initial-state shift has no hole, and is that of the depth of r²SCAN's 1s level, for the metals too. A shift with the hole comes from the cost in total energy of taking an electron from one atom's O 1s, In 3d, Ga 2p or Zn 2p shell and out of the cell, while the valence electrons relax, without spin, and the atoms and the other core electrons are held. That cost less the 1s level's depth is set against its mean over eight O, or two atoms of that metal, drawn at random from the perfect cell, and the difference is added to the initial-state shift. A defect's cell is aligned with the perfect one on the levels of the half of the atoms that lie furthest from the defect. The atoms described are any hydroxyl's O, the nearest metal to any H on metal and, where electrons are trapped, the nearby metal or pair of metals whose spheres gain most s electrons in r²SCAN. Beside an H, those must also match the metals that hold the electrons in our DFT code. If that leaves no O or no metal, the most changed one is added, which is that within 4 Å whose 1s level the defect moves most, up or down. In, Ga and Zn count as bonded to O within 2.65, 2.35 and 2.5 Å, and to H within 2.45, 2.2 and 2.25, and H to O within 1.3.", "film's_making": "The film is modelled by 6 cubic, periodic and stoichiometric cells of 150 atoms, with no surface and no hydrogen of their own. A learned potential cooled each from a melt, at 30 K/ps from 1,900 to 700 K, at no pressure. Most compositions were cooled more slowly, but those like this one then tend to crystallise. 2 more of this film's cells were dropped for beginning to crystallise. r²SCAN relaxed the cells to zero pressure, though a cube keeps a shear stress of about 1 GPa, and aged them: it put a vacancy (neutral, and +2) or a proton at each O, or a hydride beside each metal atom, relaxed, undid that and relaxed again, and kept any form that was over 0.04 eV lower with no O–O or metal–metal bond. A wider search can still find lower ones. A sputtered or ALD film isn't made so, and its structure may differ.", "known_errors": "An initial-state shift can have the wrong sign beside a defect: in our first 450 or so defects, r²SCAN's hole added 0.4 to 1.0 eV at a hydroxyl, and took 0.3 to 1.0 eV from a metal with trapped electrons, 0.2 ± 0.1 from a hydride's metal and 0.1 ± 0.2 from an O beside a vacancy. Beside a charged defect that was alone, with no free carriers, the shifts would be roughly 0.2 eV higher for each positive charge and lower for each negative one, which can be 100% of them, and that isn't added. The few drawn atoms leave the zero of the shifts with a hole unsure by about 0.04 eV, or 8% of a shift of 0.5 eV. In five defects' cells, a cutoff of 600 eV or four k-points moved r²SCAN's shifts by at most 0.01 eV, or 2% of their mean size. Between gases, such shifts were within about 5% of those of PySCF with all electrons, though each metal had only two or three gases. No larger cell was tried, and no second code has repeated a film.", "lab_check": "Against hydroxyls' measured O 1s shifts in eight crystalline hydroxides and oxyhydroxides, r²SCAN's were 14% (0.16 eV) off on average, mostly too small, which passes our bar of 25%. LAK's and HSE06's were 12% off. In amorphous InGaZnO₄, ZnGa₂O₄ and ZnAl₂O₄, seven separations of O 1s from a metal's line, less the same in that metal's own oxide, were 92% (0.23 eV) off in r²SCAN, which misses that bar, though the sources themselves scatter by 0.1 to 0.3 eV. The shifts of metal–metal bonds in GaSe and InSe had the right sign and were 33% too small, but are too few for a test. No shift at a vacancy or a hydride was checked.", "series": "XPS shifts: added H atoms in amorphous In–Zn oxide (In:Zn = 1:5)", "cell": {"name": "cell 5, site 147", "atoms_with_no_defect": "In12 Zn60 O78", "side_Å": 12.18, "film's_density_g/cm³": 5.92}, "charge": "+1", "hydrogen_is": "a hydroxyl", "atoms_within_4_Å_of_the_defect_or_described_below,_by_their_numbers_in_this_cell,_xyz_in_Å": "H 150: 0.00 0.00 0.00; O 147: -0.50 -0.84 -0.25; O 85: 0.87 1.30 0.22; Zn 70: -0.93 2.13 -0.34; Zn 57: -1.07 -0.40 -2.15; In 3: 1.24 -2.15 0.37; In 11: -1.86 -1.41 1.43; O 112: -1.11 1.54 -2.14; O 120: 0.12 -1.87 2.16; Zn 38: 0.46 2.08 1.96; In 0: 2.57 0.95 -0.95; O 123: 2.65 -1.27 -0.87; O 146: -1.49 2.42 1.55; O 86: 0.40 -1.19 -3.14; O 105: -3.35 -0.07 0.92; Zn 65: 0.07 -0.56 3.61; O 82: 1.04 1.11 3.44; O 141: 0.61 -3.58 -1.06; O 77: -3.04 -0.64 -2.16; Zn 26: 2.77 0.79 2.47; O 115: 1.84 2.81 -2.02; O 143: -1.90 -0.22 3.43; O 91: -2.42 -3.10 0.16; O 80: 3.81 0.77 0.76", "atoms": [{"line": "O 1s of atom 147", "is": "a hydroxyl's O", "neighbours_(and_how_many_O_each_metal_has)": "Zn at 2.03 Å (4 O), In at 2.24 Å (6 O), In at 2.26 Å (5 O); H at 1.011 Å", "from_the_defect_Å": 1.01, "in_the_perfect_film": "Zn at 2.00 Å (4 O), Zn at 2.11 Å (4 O), In at 2.15 Å (6 O), In at 2.21 Å (5 O)", "moved_from_there_Å": 0.21, "initial-state_shift_in_r²SCAN_eV": 0.6, "of_which_the_change_from_the_perfect_film_eV": 0.79, "shift_with_the_hole_eV": {"r²SCAN": 1.14, "LAK": 1.29, "HSE06": 1.18}}, {"line": "Zn 2p of atom 70", "is": "the most changed metal within 4 Å", "neighbours": "O at 1.90, 1.99, 2.03 and 2.06 Å; nearest metal Zn at 2.68 Å", "from_the_defect_Å": 2.35, "in_the_perfect_film": "O at 1.94, 2.00, 2.01 and 2.11 Å; nearest metal Zn at 2.69 Å", "moved_from_there_Å": 0.75, "initial-state_shift_in_r²SCAN_eV": 0.3, "of_which_the_change_from_the_perfect_film_eV": 0.32, "shift_with_the_hole_eV": {"r²SCAN": 0.29, "LAK": 0.31, "HSE06": 0.27}}], "other_atoms_within_4_Å": {"columns": "the atom (and its neighbours), its distance from the defect in Å, its initial-state shift in r²SCAN, and the change in that from the perfect film, in eV", "rows": ["O 85 (InZn2, was In2Zn2) 1.58 -0.04 0.13", "Zn 57 (4 O) 2.43 -0.04 0.14", "In 3 (5 O) 2.51 0.26 0.05", "In 11 (6 O) 2.74 0.33 0.10", "O 112 (InZn3) 2.86 0.02 0.24", "O 120 (In2Zn2) 2.86 0.10 0.03", "Zn 38 (4 O) 2.90 0.07 -0.02", "In 0 (5 O) 2.91 0.29 0.03", "O 123 (In2Zn2) 3.06 0.14 -0.02", "O 146 (InZn4) 3.24 0.10 0.09", "O 86 (Zn4) 3.38 0.05 0.02", "O 105 (In2Zn) 3.48 -0.45 0.01", "Zn 65 (4 O) 3.65 -0.03 0.00", "O 82 (Zn4) 3.76 0.20 0.03", "O 141 (In3Zn) 3.78 0.35 0.03", "O 77 (Zn4) 3.78 0.35 0.03", "Zn 26 (4 O) 3.79 0.52 0.04", "O 115 (In2Zn2) 3.92 0.08 0.28", "O 143 (In2Zn3) 3.92 0.31 0.00", "O 91 (In2Zn2) 3.94 0.65 -0.01", "O 80 (InZn3) 3.96 0.17 0.15"]}, "initial-state_shifts_in_r²SCAN_of_the_cell's_77_O_other_than_a_hydroxyl's": {"mean_change_from_the_perfect_film_of_the_14_within_4_Å_eV": 0.07, "greatest_eV": {"here": 0.87, "at_the_same_sites_in_the_perfect_film": 0.9}, "number_over_+0.8_eV": {"here": 1, "at_the_same_sites_in_the_perfect_film": 1}}, "rough_addition_to_the_shifts_beside_the_defect_if_it_were_alone,_with_no_background_or_free_carriers,_as_a_point_charge_in_the_film's_calculated_static_permittivity_eV": 0.23, "mean_seconds_for_one_hole_on_16_vCPUs,_with_the_last_two_starting_from_r²SCAN's_orbitals": {"the start in PBEsol": 147, "r²SCAN": 228, "LAK": 285, "HSE06": 1650}, "run_times": ["r²SCAN ground state, with core levels and field gradients, in VASP, 2 runs (150 to 151 atoms): 337 to 380 s each on 16 vCPUs (Intel Xeon).", "single points with a core hole in r²SCAN, then LAK, then HSE06, in VASP, 2 runs (151 atoms): 2,246 to 2,377 s each on 16 vCPUs (AMD EPYC, Intel Xeon).", "LAK ground state, with core levels and field gradients, in VASP (151 atoms): 688 s on 16 vCPUs (AMD EPYC).", "HSE06 ground state, with core levels and field gradients, in VASP (151 atoms): 1,908 s on 16 vCPUs (Intel Xeon)."]}